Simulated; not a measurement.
{"formula": "YSc2Ni9", "space_group": "R-3m", "property": "relaxed structure and formation energy", "method": {"name": "r²SCAN", "program": "dft", "known_error": "On magnetic metals in our tests, it missed measured formation enthalpies by 0.08 eV per atom and volumes by 2% on average. Its competing phases and elements may have used any of our builds. Put on one zero, their energies agreed within 0.13 meV per atom in nine of ten, but about one magnetic run in fifty ended in another state."}, "notes": ["A learned potential took the relaxation's first steps, and DFT finished it. No distortion of lower symmetry was looked for, except any that an order of spins or orbitals brings, so the crystal may be unstable against one.", "The hull is built from a list of measured and predicted phases of these elements, in the same method. Most of those were relaxed by a learned potential and then loosely by DFT, which in a few left the potential's cell as it was.", "In our tests the cohesive energies of 22 transition metals missed by 0.4 eV per atom on average, and a compound carries its elements' errors in proportion.", "The states at the Fermi level are averaged over about 0.1 eV.", "A label such as Ni1 counts that element's sites, in the structure's order.", "The formation energy is relative to hcp Y (ferromagnetic in r²SCAN, unlike the real metal; the moments lower that metal by about 40 meV per Y atom), hcp Sc (ferromagnetic in r²SCAN, unlike the real metal; the moments lower that metal by about 40 meV per Sc atom) and ferromagnetic fcc Ni.", "Our list of phases has no other structure of this formula, so none was compared."], "caution": "Some of these results are doubtful; see the notes after them.", "structure": {"cell": {"a": 4.837, "c": 23.559}, "sites": [["Y", "3a", 0, 0, 0], ["Sc", "6c", 0, 0, 0.141], ["Ni", "3b", 0, 0, 0.5], ["Ni", "6c", 0, 0, 0.3336], ["Ni", "18h", 0.165, 0.835, 0.249]], "relaxed_in": "r²SCAN", "before_relaxation": {"source": "a calculated one from the Alexandria database", "space_group": "R-3m", "cell": {"a": 4.881, "c": 23.804}, "sites": [["Y", "3a", 0, 0, 0], ["Sc", "6c", 0, 0, 0.1411], ["Ni", "3b", 0, 0, 0.5], ["Ni", "6c", 0, 0, 0.3334], ["Ni", "18h", 0.1652, 0.8348, 0.2486]]}}, "values": {"formation_energy_eV_per_atom": -0.408, "energy_above_hull_meV_per_atom": 0, "cohesive_energy_eV_per_atom": 4.91, "band_gap_eV": 0.0, "states_at_fermi_level_per_eV_per_atom": 0.82, "unenhanced_sommerfeld_coefficient_mJ_per_K2_per_mol_of_atoms": 1.94, "density_g_per_cm3": 7.38, "volume_Å3_per_atom": 13.26, "magnetic_order": "ferromagnetic", "kind_of_order_is_decided_in_this_method": true, "net_moment_μB_per_formula_unit": 1.85, "dimensions_of_bonding": 3, "is_polar": false, "nearest_neighbours_Å": {"Ni–Ni": 2.39, "Sc–Ni": 2.76, "Y–Ni": 2.79}, "neighbours": {"Y": "18 Ni (6 at 2.79 and 12 at 3.13 Å) and 2 Sc at 3.32 Å", "Sc": "12 Ni (6 at 2.76, 3 at 2.86 and 3 at 2.90 Å), 3 Sc at 3.04 Å and 1 Y at 3.32 Å", "Ni1": "6 Ni at 2.40 Å and 6 Sc at 2.86 Å [icosahedron]", "Ni2": "9 Ni (6 at 2.43 and 3 at 2.79 Å) and 3 Y at 2.79 Å", "Ni3": "7 Ni at 2.39 to 2.44 Å, 3 Sc (2 at 2.76 and 1 at 2.90 Å) and 2 Y at 3.13 Å [icosahedron]"}, "lowest_mixture_of_other_formulas": [{"formula": "ScNi2", "space_group": "Fd-3m", "share_of_atoms": 0.5, "formation_energy_eV_per_atom": -0.488, "structure_is_from": "the Materials Project"}, {"formula": "YNi5", "space_group": "P6/mmm", "share_of_atoms": 0.5, "formation_energy_eV_per_atom": -0.292, "structure_is_from": "the Materials Project"}], "energy_above_that_mixture_meV_per_atom": -18}, "notes_on_the_results": {"notes": ["The relaxed crystal is itself among the listed phases, one from Alexandria.", "DFT often gives a metal weak moments that the real one lacks, so this one's may not be real."]}, "run_times": {"relaxation_and_ground_state": ["The learned potential PET-OMat, first guess at the structure, which DFT may not use (12 atoms): 7 s on 4 vCPUs (AMD EPYC).", "r²SCAN single point, 9 runs (12 atoms): from 11 s (64 k-points, spin-polarised) to 47 s (256 k-points, spin-polarised, light settings) on 4 vCPUs (AMD EPYC), summing to 3.8 min.", "r²SCAN single point (12 atoms, 500 k-points, spin-polarised): 18 s on 16 vCPUs (AMD EPYC).", "r²SCAN relaxation, 2 runs (12 atoms, 256 k-points, 5 steps): 14 s and 20 s (spin-polarised) on 16 vCPUs (AMD EPYC).", "r²SCAN single point with band energies (12 atoms, 500 k-points, bands at 154 k-points, spin-polarised): 27 s on 16 vCPUs (AMD EPYC).", "Together these used 37 vCPU-minutes."]}}